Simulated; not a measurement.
{"formula": "Y10SiSb5", "space_group": "Pmc2_1", "property": "Mössbauer parameters", "of": {"nucleus": "121Sb"}, "method": {"name": "r²SCAN+rVV10", "program": "dft", "known_error": "In our tests its isomer shifts missed 16 measured ones by 0.5 mm/s on average, and its quadrupole couplings missed 83 measured ones of various elements, three of them Sb's, by 10% in the median."}, "notes": ["The parameters are for atoms at rest. Velocities are for the γ ray of 37.13 keV. The coupling is eQVzz, for the ground level's tabulated quadrupole moment Q of −543 mb (Stone, IAEA, INDC(NDS)-0833, 2021). A site's number counts its element's sites in the structure's order.", "The hyperfine field rests on the calculated magnetic order, leaves out its orbital and dipolar parts, and isn't given as a value. At Sb in Pd₂MnSb it was 15% too large (Phys. Rev. C 13, OSTI 7362589).", "The isomer shift is against InSb, from the density at the nucleus by a straight line that is fitted to the measured shifts of 16 sites. In our tests that line put InSb itself at +0.47 mm/s, and not at zero. How well it ranks similar crystals hasn't been tested.", "Spin–orbit coupling is left out, which can move the gradients at and beside Sb. In our tests it moved some heavy elements' by next to nothing, and Bi's in Bi₂Se₃ by over half.", "The gradients are those of the magnetic state, whose order, uneven filling of the orbitals or slight distortion can give a site a gradient or an asymmetry that the structure's symmetry forbids.", "Where the asymmetry is near 1, the signs and Vzz's axis say little."], "caution": "The crystal's structure or ground state is in some doubt; see the notes after the results.", "structure": {"cell": {"a": 9.132, "b": 8.038, "c": 11.952}, "sites": [["Y", "2a", 0, 0.0885, 0], ["Y", "2a", 0, 0.21, 0.2884], ["Y", "2a", 0, 0.3905, 0.5828], ["Y", "2b", 0.5, 0.096, 0.9971], ["Y", "2b", 0.5, 0.2746, 0.283], ["Y", "2b", 0.5, 0.42, 0.5616], ["Y", "4c", 0.1877, 0.4381, 0.8534], ["Y", "4c", 0.2928, 0.063, 0.7182], ["Si", "2a", 0, 0.1703, 0.7682], ["Sb", "2b", 0.5, 0.3401, 0.8095], ["Sb", "4c", 0.2404, 0.3158, 0.1134], ["Sb", "4c", 0.2581, 0.1829, 0.459]], "relaxed_in": "r²SCAN+rVV10", "starting_structure": "a guess, made by putting other elements into another crystal's structure, and relaxing or resizing it with learned potentials"}, "values": {"sites": {"Sb1": {"isomer_shift_mm_per_s": 1.72, "quadrupole_coupling_mm_per_s": -3.53, "Vzz_1e21_V_per_m2": 8.06, "asymmetry": 0.43, "Vzz_axis": "at 84° to its shortest bond (to Y)", "contact_hyperfine_field_T": null}, "Sb2": {"isomer_shift_mm_per_s": 1.79, "quadrupole_coupling_mm_per_s": -1.99, "Vzz_1e21_V_per_m2": 4.53, "asymmetry": 0.94, "Vzz_axis": "at 84° to its shortest bond (to Y)", "contact_hyperfine_field_T": null}, "Sb3": {"isomer_shift_mm_per_s": 1.82, "quadrupole_coupling_mm_per_s": -2.08, "Vzz_1e21_V_per_m2": 4.73, "asymmetry": 0.89, "Vzz_axis": "at 82° to its shortest bond (to Y)", "contact_hyperfine_field_T": null}}, "mean_isomer_shift_mm_per_s": 1.79}, "ground_state": {"method": "r²SCAN+rVV10", "program": "dft", "energy_above_hull_meV_per_atom": 5, "magnetic_order": "ferromagnetic", "kind_of_order_is_decided_in_this_method": false}, "notes_on_the_results": {"notes": ["At Sb1 the calculation gives a contact hyperfine field of −1.1 T, counted as positive along the crystal's net spin moment.", "At Sb2 the calculation gives a contact hyperfine field of −1.4 T, counted as positive along the crystal's net spin moment.", "At Sb3 the calculation gives a contact hyperfine field of −1.8 T, counted as positive along the crystal's net spin moment.", "By Löwdin's projections, Sb1's valence shell holds 1.47 s and 3.92 p electrons, of which the p orbital along the axis of Vzz holds 1.28 electrons, and the two across it 1.32 each on average; Sb2's valence shell holds 1.50 s and 3.92 p electrons, of which the p orbital along the axis of Vzz holds 1.29 electrons, and the two across it 1.31 each on average; Sb3's valence shell holds 1.49 s and 3.91 p electrons, of which the p orbital along the axis of Vzz holds 1.29 electrons, and the two across it 1.31 each on average. These counts move charge from anions to cations, so they compare only between sites with like neighbours, and to about 0.03 electron. In our tests an imbalance of under 0.2 electron followed the gradient poorly. In a few test crystals an s electron was worth about −19 mm/s of shift, and a p electron +1.", "The remaining notes are on the crystal's structure and ground state.", "The magnetic order is undecided, since the lowest states are too close to rank with confidence. DFT often gives a metal weak moments that the real one lacks, so this one's may not be real."]}, "run_times": {"this_property": ["r²SCAN+rVV10 single point with electric field gradients, 2 runs (32 atoms, spin-polarised): 2.2 min (72 k-points) and 6.0 min (120 k-points) on 16 vCPUs.", "r²SCAN+rVV10 single point (32 atoms, 96 k-points, spin-polarised): 10 min on 16 vCPUs (Intel Xeon).", "Together these used 4.8 vCPU-hours."]}}